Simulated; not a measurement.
{"formula": "CaPdPtIn5", "space_group": "Imm2", "property": "orbital make-up of the electronic states", "method": {"name": "r²SCAN, with Löwdin's projections of the states", "program": "our DFT code", "known_error": "In our tests on 61 crystals, our DFT code and VASP agreed within 0.05 eV on a centre and 1 point on a share nine times in ten, but another choice of orbitals often changes a share by 10 to 60% of itself, and typically moves a centre by 0.1 eV, or by 0.3 for an early metal's d and 0.7 for a metal's p."}, "notes": ["Our DFT code projects the states on free atoms' orbitals, made orthogonal by Löwdin's method, and our own script averages over energy, so counts and shares are approximate.", "A shell's centre is the mean energy of the middle 80% of its filled states, over all its element's atoms, and its marks are the means around their 10% and 90% points. Its count includes its share of the bonds, so a formally empty shell has one too.", "Energies are from the Fermi level, and states are counted down to −12 eV, or −17 for In 5s and In 5p. A shell may have gaps between its marks, so its centre is a mean and needn't be a level. Weight in a distant band can pull a mark far out, and the centre too.", "Densities of states are of both spins, and are converged to about 5%, except beside narrow peaks and in dips. Those at the Fermi level are averaged over about 0.1 eV, so beside a steep edge they take in its tail.", "The rest of the states lies in shells that aren't named, such as most elements' outer s, or in no orbital, as between the atoms. Most metals' empty p shells aren't projected on, so their neighbours' counts and shares take in part of that weight.", "The empty d shell of Ca is projected on for the shares, and not for the counts.", "The d shell of Ca is wide enough to take in part of the neighbours' states, so its weight at the Fermi level can be too high.", "These states are calculated without spin–orbit coupling, which would split In 5p and Pt 5d."], "structure": {"cell": {"a": 4.252, "b": 8.154, "c": 10.588}, "sites": [["Ca", "2a", 0, 0, 0], ["Pd", "2b", 0, 0.5, 0.239], ["Pt", "2b", 0, 0.5, 0.7382], ["In", "2b", 0, 0.5, 0.99], ["In", "4d", 0, 0.197, 0.3381], ["In", "4d", 0, 0.195, 0.6404]], "relaxed_in": "r²SCAN", "starting_structure": "a calculated one from the Open Quantum Materials Database"}, "values": {"filled_shells": {"Pd 4d": {"electrons_per_atom": 9.4, "centre_eV": -3.38, "lower_mark_eV": -4.5, "upper_mark_eV": -2.1}, "Pt 5d": {"electrons_per_atom": 9.1, "centre_eV": -3.44, "lower_mark_eV": -4.8, "upper_mark_eV": -1.9}, "In 5s": {"electrons_per_atom": 1.1, "centre_eV": -5.79, "lower_mark_eV": -9.1, "upper_mark_eV": -1.6}, "In 5p": {"electrons_per_atom": 2.1, "centre_eV": -3.4, "lower_mark_eV": -7.7, "upper_mark_eV": -0.6}}, "states_at_the_fermi_level_per_eV_per_atom": 0.3, "mean_states_per_eV_per_atom_in_ranges_from_the_fermi_level": {"−1.5 to 0 eV": 0.42, "−0.3 to 0 eV": 0.32, "0 to 0.3 eV": 0.29, "0 to 1.5 eV": 0.3}, "shares_at_the_fermi_level_percent": {"In 5p": 58, "In 5s": 11, "Ca 3d": 9, "Pt 5d": 8, "Pd 4d": 6, "the rest": 8}, "states_at_the_fermi_level_per_eV_per_atom_of_its_element": {"Ca 3d": 0.21, "Pd 4d": 0.15, "Pt 5d": 0.19, "In 5s": 0.051, "In 5p": 0.28}}, "ground_state": {"method": "r²SCAN", "program": "our DFT code", "energy_above_hull_meV_per_atom": 74, "magnetic_order": "none"}, "notes_on_the_results": {"notes": ["Within 1.5 eV of the Fermi level the density of states, per eV and atom and averaged over about 0.1 eV, is highest (0.49) at −1.05 eV. Within 1.5 eV of the Fermi level it is lowest (0.25) at +1.30 eV."]}, "run_times": {"this_property": ["Our DFT code, r²SCAN single point with density of states, 2 runs (8 atoms, 10×10×10 k-mesh, 17×17×17 k-mesh for the density of states): 2.2 to 2.3 min each on 16 vCPUs (Intel Xeon).", "Of these, the runs added for the analysis of the shells (methods run: r²SCAN) used 35 vCPU-minutes.", "Of these, the runs added for the analysis of the Fermi level (methods run: r²SCAN) used 37 vCPU-minutes.", "A calculation may also rest on runs that weren't added for it."]}}